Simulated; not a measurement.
{"material": "amorphous Si₃₇Ge₁₀Te₅₃", "nominal_atomic_percent": {"Ge": 10.0, "Si": 37.0, "Te": 53.0}, "how_its_cells_were_made": "A learned potential (a NEP) cooled 6 melts of about 100 atoms (starting temperature 1200 K) at 0.7 K/ps, under 0.3 GPa, and another, PET-MAD, annealed them. VASP, in r²SCAN+rVV10 without spin, then relaxed each glass's atoms and volume at 0 K. The melts were cooled under a load, which was chosen to bring six trial glasses near their measured densities. So fast a quench leaves more disorder than a real glass has, and the composition may really crystallise or unmix.", "cells": 6, "density": {"method": "The volume that VASP's r²SCAN+rVV10 gave after the learned potential's quench.", "known_error": "It was about 4% under the measured density in 32 chalcogenide glasses and films.", "g_per_cm3": 4.36}, "thermal_conductivity": {"method": "Calculated by the harmonic theory of Allen and Feldman, in r²SCAN+rVV10 without spin, by our plane-wave PAW DFT code. That relaxed each cell's atoms again at its volume, to 0.003 eV/Å, and found its force constants by perturbation theory, at 300 eV and Γ. They were interpolated to 4×4×4 wavevectors, with the long-ranged forces of the Born charges. Those forces are left out in cell 2, where the filled and empty levels at that k-point, which may be a defect's, lie within 0.5 eV, and the levels there are smeared by 0.05 eV. A mode's diffusivity sums its couplings to the others by the heat flux, and we gave that sum's delta function a Gaussian's standard deviation of 0.39 to 0.41 meV, which is four spacings of the lower half of the modes. The modes have Bose–Einstein statistics, and the structure is frozen at every temperature. Anharmonicity, the long free paths of sound waves, any electrons' heat and a film's interfaces are left out.", "known_error": "It usually reads low, and it failed its check on changes. For about 35 chalcogenide glasses and films at room temperature, it gave a median of about 0.75 of the measured value, and 0.6 to 1.15 for eight in ten. Most bulk selenides read about 0.7, as did Ge₂Sb₂Te₅, the best-measured film, while one laboratory's films and two Te-rich glasses mostly read high. It followed the changes among bulk Ge–Ga–Se glasses, but among like tellurides it did worse than assuming none. Other temperatures are unchecked, and many such glasses soften or crystallise below 600 K.", "numerical_tests": "In tests on about ten chalcogenide cells, another k-point moved the value at 300 K by up to 4%, and the recommended 500 eV by about 1% at most. Leaving out the Born charges' forces lowered it by 2 to 6%. VASP's force constants, with our own sum, gave 7% more in one cell. Twice the atoms moved GeSe₂'s by −1 ± 3%.", "at_300_k_w_per_m_k": 0.13, "its_standard_error_over_the_cells": 0.004, "by_cell_at_300_k_w_per_m_k": {"1": 0.147, "2": 0.132, "3": 0.118, "4": 0.135, "5": 0.121, "6": 0.128}, "thermal_diffusivity_at_300_k_mm2_per_s": 0.112, "by_temperature_w_per_m_k": {"100 K": 0.116, "150 K": 0.123, "200 K": 0.127, "250 K": 0.129, "300 K": 0.13, "400 K": 0.132, "500 K": 0.132, "600 K": 0.133}}, "minimum_thermal_conductivity": {"method": "Cahill and Pohl's formula, for comparison, with the speeds of sound from Voigt's averages of VASP's r²SCAN+rVV10 elastic constants. For those a learned potential proposed how the ions follow a strain.", "known_error": "It reads high. For about 35 chalcogenides, the value at 300 K was a median 1.3 times the measured one, and 1.1 to 2.1 for eight in ten. Such cells' Young's moduli average about 14% under the measured ones, so the speeds are probably a little low.", "longitudinal_and_transverse_speeds_km_per_s": [2.67, 1.5], "at_300_k_w_per_m_k": 0.3, "at_high_temperature_w_per_m_k": 0.31}, "thermodynamics": {"method": "Our harmonic sums over the same r²SCAN+rVV10 modes of our DFT code, at constant volume.", "known_error": "They weren't checked against measurements. They leave out anharmonicity, expansion, the glass transition and the configurational entropy.", "heat_capacity_j_per_g_k": {"100 K": 0.183, "150 K": 0.221, "200 K": 0.244, "250 K": 0.258, "300 K": 0.267, "400 K": 0.277, "500 K": 0.283, "600 K": 0.286}, "vibrational_entropy_at_300_k_j_per_k_and_mole_of_atoms": 38.3, "zero_point_energy_mev_per_atom": 33.6}, "vibrations": {"method": "Our sums over the same harmonic r²SCAN+rVV10 modes and Allen–Feldman diffusivities of our DFT code, with the cells pooled. A participation ratio is 1 where all atoms share a mode's energy equally.", "known_error": "They weren't checked against measurements. In four cells of various glasses, VASP's wavenumbers agreed within about 5 cm⁻¹ (root mean square). So small a cell describes the lowest band poorly, and overstates a localised mode's participation ratio.", "columns": ["per cent of the modes", "their mean diffusivity in mm²/s", "per cent of the conductivity at 300 K", "their mean participation ratio at Γ", "per cent of the infrared intensity at Γ, by the Born charges of cells 1, 3, 4, 5 and 6"], "by_wavenumber_per_cm": {"0 to 50": [15.2, 0.297, 44.2, 0.29, 1.5], "50 to 100": [27.7, 0.149, 39.9, 0.35, 5.6], "100 to 150": [13.2, 0.052, 6.5, 0.22, 6.6], "150 to 200": [7.8, 0.026, 1.9, 0.11, 9.8], "200 to 250": [5.1, 0.029, 1.3, 0.11, 10.8], "250 to 300": [4.2, 0.02, 0.7, 0.1, 10.6], "300 to 350": [9.3, 0.036, 2.7, 0.11, 31.9], "350 to 400": [8.8, 0.034, 2.3, 0.09, 17.7], "400 to 450": [3.8, 0.009, 0.2, 0.07, 3.1], "450 to 500": [4.0, 0.008, 0.2, 0.06, 2.2], "500 to 550": [0.7, 0.001, 0.0, 0.03, 0.2]}}, "dielectric_response": {"method": "Perturbation theory in r²SCAN+rVV10 by our DFT code, on one shifted k-point, with the ions' part from the harmonic modes at Γ. One soft mode can dominate that part in a cell, so these are medians over cells 1, 3, 4, 5 and 6.", "known_error": "These weren't checked against measurements, and defect levels in a quenched cell's gap can inflate them. In 99 chalcogenide cells the electronic constant was a median 6% above that of a method in VASP, and the static one 9%. In cells 1, 3, 4, 5 and 6, the program warned that the k-points may be too few for this response.", "electronic_dielectric_constant": 9.69, "static_dielectric_constant": 12.4, "mean_born_charges_e": {"Ge": 1.64, "Si": 1.26, "Te": -1.18}}, "run_times": ["r²SCAN+rVV10 relaxation, perturbation theory with a field and Allen–Feldman sums in our DFT code, 5 runs (100 atoms): 805 to 1,136 s each on 16 vCPUs (AMD EPYC).", "r²SCAN+rVV10 relaxation, perturbation theory and Allen–Feldman sums in our DFT code (100 atoms): 746 s on 16 vCPUs (AMD EPYC)."]}